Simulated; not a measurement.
{"material": "amorphous Al₇₃Si₂₂Ba₅ oxide", "nominal_atomic_percent": {"Al": 28.24, "Ba": 1.93, "O": 61.32, "Si": 8.51}, "how_its_cells_were_made": "The learned potential PET-MAD-S 1.6 cooled 6 melts of about 100 atoms (starting temperature 3700 to 4100 K) at 81 to 89 K/ps, with its pressure corrected to DFT's, to 45% of their starting temperature, and then to 300 K in a few ps. VASP, in r²SCAN+rVV10 without spin, then relaxed each glass's atoms and volume at 0 K. Springs kept the hot anions from pairing. So fast a quench leaves more disorder than a real glass has, and the composition may really crystallise or unmix.", "cell": "Number 5 of 6. One cell's values scatter about the glass's.", "atoms_in_the_cell": {"Al": 28, "Ba": 2, "O": 60, "Si": 8}, "structure": {"method": "A learned potential's quench, last relaxed in r²SCAN+rVV10 by our DFT code.", "cubic_cell_side_angstrom": 10.49, "positions_angstrom": {"Al": [[7.49, 8.03, 8.35], [9.29, 4.44, 1.78], [1.44, 5.84, 5.62], [4.27, 5.89, 6.22], [7.57, 1.41, 1.95], [1.84, 0.37, 5.95], [7.0, 3.23, 0.23], [5.17, 0.9, 3.81], [3.07, 5.03, 8.42], [6.18, 2.6, 7.57], [4.64, 0.29, 8.94], [3.66, 7.89, 1.34], [4.46, 1.14, 0.86], [7.66, 0.41, 9.19], [4.87, 9.14, 6.2], [7.26, 9.44, 3.91], [0.51, 3.88, 7.45], [0.45, 2.53, 5.02], [5.75, 5.22, 9.3], [6.31, 8.95, 0.71], [1.34, 6.32, 2.6], [3.06, 8.21, 4.4], [1.12, 3.2, 1.96], [2.09, 0.86, 2.72], [8.88, 7.36, 2.52], [1.98, 2.35, 9.93], [10.07, 1.21, 0.67], [9.84, 10.39, 3.7]], "Ba": [[1.46, 8.18, 8.51], [6.07, 4.5, 3.27]], "O": [[5.67, 10.04, 4.84], [2.33, 3.71, 0.76], [1.93, 6.8, 4.18], [0.38, 1.6, 9.45], [1.09, 0.03, 7.49], [1.51, 2.4, 3.47], [6.52, 5.07, 0.54], [7.18, 2.36, 6.19], [7.87, 3.29, 1.79], [9.22, 2.68, 4.5], [4.22, 4.65, 10.08], [9.09, 5.46, 0.29], [1.95, 3.59, 8.52], [4.52, 2.92, 7.13], [5.9, 5.71, 5.54], [7.72, 7.6, 1.12], [10.33, 9.84, 0.38], [0.22, 7.53, 1.9], [5.82, 2.19, 1.09], [8.31, 0.2, 4.81], [8.57, 5.7, 2.88], [1.55, 1.43, 1.12], [3.55, 1.48, 9.8], [0.55, 4.81, 2.52], [1.06, 9.87, 2.77], [9.18, 7.75, 8.09], [4.72, 5.62, 7.93], [6.82, 1.78, 3.62], [4.17, 9.73, 7.68], [9.99, 5.2, 7.91], [10.18, 3.03, 1.01], [2.21, 8.65, 0.63], [2.33, 2.08, 5.95], [6.74, 10.07, 2.2], [6.62, 3.63, 8.98], [2.93, 6.14, 1.7], [4.53, 2.3, 4.55], [8.96, 0.33, 8.09], [3.79, 8.46, 2.91], [6.92, 7.73, 4.24], [6.17, 1.05, 8.46], [2.51, 5.97, 7.02], [6.5, 8.12, 6.83], [0.46, 0.63, 4.9], [8.11, 1.42, 0.08], [4.12, 7.6, 5.67], [7.06, 6.53, 9.21], [3.53, 4.53, 5.27], [7.2, 9.25, 9.58], [8.99, 8.85, 3.4], [8.27, 6.28, 6.14], [0.77, 4.23, 5.69], [0.28, 7.04, 6.19], [9.28, 0.88, 2.31], [10.34, 2.31, 7.0], [5.05, 10.18, 0.09], [2.92, 9.76, 5.21], [5.14, 7.63, 0.55], [2.2, 5.99, 9.71], [3.87, 0.81, 2.51]], "Si": [[0.81, 9.03, 1.35], [6.91, 6.96, 5.64], [2.92, 5.17, 0.38], [7.7, 6.2, 0.24], [10.39, 1.02, 7.99], [9.55, 6.51, 7.09], [3.69, 2.97, 5.73], [7.94, 1.81, 4.9]]}}, "density": {"method": "The volume that VASP's r²SCAN+rVV10 gave after the learned potential's quench.", "known_error": "It was 4% from the measured density (root mean square) in 45 oxide glasses and dense films.", "g_per_cm3": 3.19}, "thermal_conductivity": {"method": "Calculated by the harmonic theory of Allen and Feldman, in r²SCAN+rVV10 without spin, by our plane-wave PAW DFT code. That relaxed the cell's atoms again at its volume, to 0.003 eV/Å, and found its force constants by perturbation theory, at 500 eV and Γ. They were interpolated to 4×4×4 wavevectors, with the long-ranged forces of the Born charges. A mode's diffusivity sums its couplings to the others by the heat flux, and we gave that sum's delta function a Gaussian's standard deviation of 1.5 meV, which is four spacings of the lower half of the modes. The modes have Bose–Einstein statistics, and the structure is frozen at every temperature. Anharmonicity, the long free paths of sound waves, any electrons' heat and a film's interfaces are left out.", "known_error": "It usually reads low, and it failed its check on films. For about 55 bulk oxide glasses at room temperature, it gave a median 0.8 of the measured value, and 0.65 to 1.1 for eight in ten. About a quarter of those were measured as diffusivities, which we multiplied by our own heat capacities. For 19 oxide and nitride films the median was 0.8 too, but that range was 0.5 to 1.6, and it predicted the changes between one laboratory's films no better than assuming none. In–Zn and In–Ga–Zn oxides read 0.45 to 0.75, and no oxide of Hf or Zr could be checked. Other temperatures are nearly unchecked, and the cold values can be much lower still, as Si₃N₄'s was at 100 K.", "at_300_k_w_per_m_k": 1.18, "along_x_y_and_z_at_300_k_w_per_m_k": [1.23, 1.17, 1.14], "by_temperature_w_per_m_k": {"100 K": 0.461, "150 K": 0.721, "200 K": 0.921, "250 K": 1.07, "300 K": 1.18, "400 K": 1.32, "500 K": 1.4, "600 K": 1.46}}, "dielectric_response": {"method": "Perturbation theory in r²SCAN+rVV10 by our DFT code, on a shifted 2×2×2 mesh, with the ions' part from the harmonic modes at Γ. One soft mode can dominate that part in a cell.", "known_error": "These weren't themselves checked against measurements. In 356 oxide cells both constants were a median 2% above those of a method in VASP, whose static constant erred by about 25% against measured oxides. That one was 1.6 to 1.8 times too high for five of nine films with much La or Zr, and only 0.4 to 0.6 of the four highest measured constants, those of Nb₂O₅, SrTa₂O₆, LaLuO₃ and a bismuth borate.", "electronic_dielectric_constant": 2.7, "static_dielectric_constant": 9.84, "mean_born_charges_e": {"Al": 2.76, "Ba": 2.7, "O": -1.79, "Si": 3.09}}, "run_times": ["r²SCAN+rVV10 relaxation, perturbation theory with a field and Allen–Feldman sums in our DFT code (98 atoms): 336 s on 16 vCPUs (AMD EPYC)."]}